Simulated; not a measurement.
{"formula": "LiMnIn2Cl5", "space_group": "Cmc2_1", "property": "refractive index and optical absorption", "method": {"name": "r²SCAN+U+rVV10 by independent particles, moved to HSE06's gap, without excitons, local fields, phonons or spin–orbit coupling", "program": "dft", "known_error": "We have no test on magnets, and in our tests on 54 other crystals with direct gaps over 1.2 eV, it missed the refractive index measured below the gap by 3% on average."}, "notes": ["In a magnet one shift for all transitions is crude, and those within an ion's own shell, which colour many such crystals, are missing.", "Spin–orbit coupling, which is left out, may change the gap and this spectrum.", "The onsets share the error of HSE06's gap. We have no test on such magnets, and in our tests on 44 magnetic insulators of 3d metals HSE06 missed the measured gap by 0.7 eV on average.", "Coordinates of k are in the reciprocal axes of the conventional cell.", "The remaining notes are on the crystal's structure and ground state.", "In our tests on five chlorides and bromides, the gap in r²SCAN with a U was up to 1.5 eV too narrow.", "r²SCAN+U+rVV10 can choose the wrong magnetic order, or give one to a crystal that really has none."], "caution": "The crystal's structure or ground state is in some doubt; see the notes after the results.", "structure": {"cell": {"a": 3.817, "b": 17.393, "c": 13.578}, "sites": [["Li", "4a", 0, 0.0493, 0], ["Mn", "4a", 0, 0.2958, 0.4235], ["In", "4a", 0, 0.3632, 0.13], ["In", "4a", 0, 0.3986, 0.7713], ["Cl", "4a", 0, 0.0068, 0.6539], ["Cl", "4a", 0, 0.1517, 0.4439], ["Cl", "4a", 0, 0.1837, 0.0492], ["Cl", "4a", 0, 0.2141, 0.8007], ["Cl", "4a", 0, 0.4462, 0.401]], "relaxed_in": "r²SCAN+U+rVV10 (U = 1.7 eV on Mn)", "starting_structure": "a calculated one from the Alexandria database"}, "values": {"refractive_index_at_long_wavelengths": 2.07, "electronic_permittivity": 4.3, "refractive_index_at_589_nm": 2.21, "refractive_index_at_589_nm_by_polarisation": {"along a": 2.34, "along b": 2.14, "along c": 2.14}, "birefringence_at_long_wavelengths": 0.089, "birefringence_at_589_nm": 0.204, "abbe_number": null, "onset_of_direct_absorption_at_1_per_μm_eV": 2.59, "onset_above_band_gap_eV": 0.05, "onset_of_direct_absorption_at_10_per_μm_eV": 4.0, "direct_absorption_at_589_nm_per_μm": 0, "efficiency_of_an_ideal_solar_cell_0.5_μm_thick_by_direct_absorption_percent": 10.6}, "ground_state": {"method": "r²SCAN+U+rVV10", "program": "dft", "energy_above_hull_meV_per_atom": 36, "magnetic_order": "antiferromagnetic", "kind_of_order_is_decided_in_this_method": false}, "notes_on_the_results": {"notes": ["Every transition is moved up by 0.42 eV, which makes the least direct gap 2.59 eV, as in HSE06. The band gap in HSE06 is 2.54 eV, and without phonons nothing is absorbed between the two.", "The transition across r²SCAN+U+rVV10's least direct gap, at the zone-boundary point k = (0.5, 0.5, 0), is allowed: its Kane energy 2|p|²/m is 2.38 eV, as a mean over polarisations (7.1 along a, 0.05 along b and 0.00 along c).", "Some polarisation reaches 1 per μm at 2.59 eV, and at 3.43 eV all of them do, a spread of 0.84 eV. By axis, it is first reached at 2.59 eV along a, 3.43 eV along b and 3.19 eV along c.", "Up to 10 eV, the mean ε₂, smoothed by 0.1 eV, has peaks of 1.0 at 2.8 eV, 4.9 at 4.8 eV, 4.7 at 5.7 eV and 4.3 at 6.9 eV.", "The mean index rises by 0.2648 from 656 to 486 nm, for an Abbe number of 4.6, which doesn't count, since the crystal absorbs at or near those wavelengths.", "Sunlight (AM1.5G) offers 5.7 mA/cm² above the band gap of 2.54 eV, of which a film 500 nm thick on a mirror, with no reflection at its front, absorbs 5.1. With only the radiative loss of a perfect absorber with that gap, a film's efficiency would be 10.6%.", "The remaining notes are on the crystal's structure and ground state.", "The magnetic order is undecided, since the lowest states are too close to rank with confidence."]}, "run_times": {"this_property": ["HSE06 single point with band energies (18 atoms, 20 k-points, bands at 4 k-points, spin-polarised): 66 s on 16 vCPUs (AMD EPYC).", "PBEsol+U single point (18 atoms, 10 k-points, spin-polarised): 20 s on 4 vCPUs (Intel Xeon).", "HSE06 single point (18 atoms, 20 k-points, spin-polarised): 51 s on 16 vCPUs (Intel Xeon).", "r²SCAN+U+rVV10 single point with independent-particle optics (18 atoms, 120 k-points, 60-point k-mesh for the optics, 171 bands, k·p interpolation between the k-points, spin-polarised): 59 s on 16 vCPUs (AMD EPYC).", "r²SCAN+U+rVV10 single point with independent-particle optics (18 atoms, 120 k-points, 1 k-point for the optics, 42 empty bands, spin-polarised): 2.5 min on 16 vCPUs (Intel Xeon).", "Together these used 88 vCPU-minutes."]}}